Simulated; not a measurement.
{"formula": "HoTm2YN4", "space_group": "P2/m", "property": "effective masses", "method": {"name": "r²SCAN without spin–orbit coupling or phonons, as the bare bands' conductivity masses, averaged over each edge's carriers at 300 K", "program": "Our DFT code and BoltzTraP2 26.3.1"}, "notes": ["A carrier's mass is the harmonic mean over directions.", "The distance to the next band is the least at one k-point, among the states within 0.1 eV of the edge.", "Real 4f levels, which are left out, can lie within the gap, and then take the place of a band edge.", "Coordinates of k are in the reciprocal axes of the conventional cell.", "The remaining notes are on the crystal's structure and ground state.", "Ho and Tm are calculated as trivalent, with their 4f electrons held in the core, so those moments and levels are left out. Their PAW files are pslibrary's, regenerated with an added f projector that was set by agreement with VASP.", "Tm's empty 4f level may really lie below the conduction band, and narrow the gap."], "caution": "Some of these results are doubtful; see the notes after them.", "values": {"electron_mass_mₑ": 0.2, "electron_masses_by_direction_mₑ": {"at 2° from [10−1]": 0.21, "across that direction": 0.2}, "electron_density_of_states_mass_mₑ": 0.58, "effective_density_of_conduction_states_at_300_K_per_cm3": 1.1e+19, "conduction_bottom_at": "zone-boundary point k = (0.5, 0.5, −0.5)", "distance_to_the_next_conduction_band_eV": 0.0, "hole_mass_mₑ": 0.48, "hole_masses_by_direction_mₑ": {"at 3° from the normal to the ab plane": 0.49, "across that direction": 0.48}, "hole_density_of_states_mass_mₑ": 1.2, "effective_density_of_valence_states_at_300_K_per_cm3": 3.1e+19, "valence_top_at": "Γ", "distance_to_the_next_valence_band_eV": 0.0}, "structure": {"cell": {"a": 5.913, "b": 3.414, "c": 5.914, "beta": 109.47}, "sites": [["Ho", "1a", 0, 0, 0], ["Tm", "1f", 0, 0.5, 0.5], ["Tm", "1g", 0.5, 0, 0.5], ["Y", "1e", 0.5, 0.5, 0], ["N", "2m", 0.2477, 0, 0.7457], ["N", "2n", 0.2504, 0.5, 0.2536]], "relaxed_in": "r²SCAN", "starting_structure": "a calculated one from the Alexandria database"}, "ground_state": {"method": "r²SCAN", "program": "our DFT code", "energy_above_hull_meV_per_atom": 6, "magnetic_order_without_4f_moments": "none"}, "notes_on_the_results": {"notes": ["The conduction band comes within 0.02 eV of its bottom at Γ too.", "Two bands meet at the conduction bottom, to within 5 meV.", "Three bands meet at the valence top, to within 5 meV.", "The gap of these bands, 0.50 eV, is well under HSE06's, 0.99, so a light band's mass is probably too light.", "The remaining notes are on the crystal's structure and ground state.", "In r²SCAN, a gap as narrow as this crystal's is often half the real one, or less."], "on_the_method": {"known_error": "These bands' gap is far from HSE06's, which our tests don't cover, and a light band's mass can then be off by a factor of two or more."}}, "run_times": {"this_property": ["Our DFT code, r²SCAN single point with band energies (8 atoms, 224 k-points, bands at 134 k-points): 25 s on 4 vCPUs (Intel Xeon).", "Our DFT code, r²SCAN single point with band energies, 4 runs (8 atoms, 224 k-points): from 8 s to 18 s (both of those: bands at 320 k-points) on 16 vCPUs (Intel Xeon), summing to 47 s.", "BoltzTraP2, band interpolation and Boltzmann transport (8 atoms, 7 bands, 649 irreducible k-points): 11 s on 4 vCPUs (AMD EPYC).", "Together these used 15 vCPU-minutes."]}}